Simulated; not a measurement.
{"formula": "Sr2AlTaO6", "space_group": "Fm-3m", "property": "Seebeck coefficient against doping and temperature", "of": {"carriers": "holes"}, "method": {"name": "Boltzmann equation at a constant relaxation time, on HSE06's bands with spin–orbit coupling, as our own script fitted them to its levels and r²SCAN's", "program": "The DFT code and BoltzTraP2 26.3.1"}, "notes": ["BoltzTraP2 interpolated the bands from 66 k-points that symmetry leaves distinct, and misses further points near the edges by about 1 meV.", "Each mass is that of one parabolic band with as many holes and the same conductivity or Seebeck coefficient.", "While one sign of carrier conducts, the coefficient depends on how the relaxation time changes with energy, and not on its length. The second set of values has scattering in proportion to the density of states, which in doped crystals missed measurements by more, nearly always falling short, and sometimes had the wrong sign.", "Doping only moves the Fermi level in the static crystal's bands, which is crude at 10²¹ per cm³. Phonon drag and polarons are left out, and whether the crystal can be so doped or so heated isn't calculated.", "The remaining notes are on the crystal's structure and ground state.", "In a wide-gap oxide of Ti, V, Nb, Ta, Mo or W, the gap in r²SCAN is typically 0 to 15% below the measured edge of absorption, by our tests.", "With spin–orbit coupling a gap in r²SCAN is usually too narrow, so it needn't be nearer the real one than the gap without."], "caution": "Some of these results are doubtful; see the notes after them.", "structure": {"cell": {"a": 7.787}, "sites": [["Sr", "8c", 0.25, 0.25, 0.25], ["Al", "4a", 0, 0, 0], ["Ta", "4b", 0.5, 0.5, 0.5], ["O", "24e", 0.2457, 0, 0]], "relaxed_in": "r²SCAN", "starting_structure": "a calculated one from the Materials Cloud three-dimensional crystals database, as copied in the data set Massive Atomic Diversity"}, "values": {"net_doping_per_cm3": [1e+18, 1e+19, 1e+20, 1e+21], "seebeck_coefficient_microvolt_per_K": {"300 K": [708, 510, 315, 141], "600 K": [796, 598, 400, 208], "900 K": [836, 638, 440, 243]}, "seebeck_coefficient_with_scattering_by_density_of_states_microvolt_per_K": {"300 K": [635, 438, 248, 103], "600 K": [754, 556, 360, 182], "900 K": [811, 612, 415, 225]}, "conductivity_over_relaxation_time_1e18_per_ohm_m_s": {"300 K": [0.016, 0.16, 1.6, 16], "600 K": [0.016, 0.16, 1.6, 16], "900 K": [0.016, 0.16, 1.6, 15]}, "fermi_level_below_the_valence_band_top_eV": {"300 K": [-0.14, -0.08, -0.02, 0.07], "600 K": [-0.34, -0.22, -0.1, 0.03], "900 K": [-0.56, -0.39, -0.21, -0.01]}, "conductivity_mass_in_electron_masses": {"300 K": [1.7, 1.7, 1.7, 1.8], "600 K": [1.8, 1.8, 1.8, 1.8], "900 K": [1.8, 1.8, 1.8, 1.8]}, "seebeck_mass_in_electron_masses": {"300 K": [5.3, 5.3, 5.3, 5.6], "600 K": [5.2, 5.2, 5.2, 5.1], "900 K": [4.7, 4.7, 4.7, 4.6]}, "highest_power_factor_over_relaxation_time_1e10_W_per_m_K2_s": {"300 K": 32, "600 K": 68, "900 K": 91}, "doping_at_that_power_factor_per_cm3": {"300 K": 1e+21, "600 K": 1e+21, "900 K": 1e+21}, "seebeck_coefficient_at_that_power_factor_microvolt_per_K": {"300 K": 141, "600 K": 208, "900 K": 243}, "gap_of_these_bands_eV": 5.13}, "ground_state": {"method": "r²SCAN", "program": "dft", "energy_above_hull_meV_per_atom": 0, "magnetic_order": "none"}, "notes_on_the_results": {"notes": ["The bands are r²SCAN's, corrected by a fit to HSE06's own levels at 40 k-points. Near the edges the fit misses a point that is left out of it by about 1 meV, on average.", "The bands have a gap of 5.13 eV, against a gap of 4.07 eV in r²SCAN with spin–orbit coupling.", "Within 0.3 eV of their top, the valence bands have maxima at Γ (one valley, shared by 2 bands) and at Γ (one valley, 0.02 eV lower).", "The highest power factor is sought among the dopings of 10¹⁷ to 10²¹ per cm³ that give the coefficient the carriers' own sign, and leave the Fermi level within 0.5 eV of the gap. At 300, 600 and 900 K it is still rising at one of those limits."], "on_the_method": {"known_error": "In our only tests with gaps over 1 eV in r²SCAN, on three oxides and TiCoSb, whose gaps reach 2.2 eV, it fell short of all 14 measured coefficients, typically by a third."}}, "run_times": {"this_property": ["r²SCAN+SOC single point with band energies, 3 runs (10 atoms, 4×4×4 k-mesh): from 10 s (bands at 7 k-points) to 14 s (bands at 20 k-points) on 4 vCPUs (AMD EPYC), summing to 34 s.", "r²SCAN+SOC single point with band energies (10 atoms, 4×4×4 k-mesh, bands at 63 k-points): 17 s on 16 vCPUs (AMD EPYC).", "Gaussian-process model of a hybrid's correction to the bands, 3 runs: 1 to 2 s each on 4 vCPUs (Intel Xeon), summing to 5 s.", "HSE06+SOC single point with band energies, 2 runs (10 atoms, 4×4×4 k-mesh, light settings): 72 s (bands at 18 k-points) and 72 s (bands at 14 k-points) on 16 vCPUs (AMD EPYC).", "BoltzTraP2, band interpolation and Boltzmann transport (10 atoms, 9 bands, 66 irreducible k-points): 9 s on 4 vCPUs (Intel Xeon).", "BoltzTraP2, band interpolation and search for valleys (10 atoms, 9 bands, 66 irreducible k-points): 3 s on 4 vCPUs (Intel Xeon).", "Together these used 46 vCPU-minutes."]}}